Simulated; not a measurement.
{"formula": "Ba2Ir3O9", "space_group": "I23", "property": "dilute substitutional solute", "of": {"solute": "Sr"}, "method": {"name": "r²SCAN supercell, relaxed in a fixed cell and corrected for its strain", "program": "dft", "known_error": "In pure non-magnetic metals, plain r²SCAN missed 22 measured heats of solution by 0.13 eV on average and up to 0.5, 32 changes of volume by 0.6 Å³ and up to 3.8, with transition metals' the worst, and 18 bindings with a vacancy by 0.07 eV and up to 0.2, and all three heats at saturation were 0.3 to 0.7 eV too high; no compound was checked; no magnet was checked in this functional."}, "notes": ["An element's sites are numbered in the order in which the structure lists them.", "The values leave out spin–orbit coupling.", "The remaining notes are on the crystal's structure and ground state.", "Without a U, r²SCAN can turn an insulating oxide or halide with moments into a metal.", "The magnetic orders were compared without spin–orbit coupling, which is strong on Ir, and can change which is lowest.", "r²SCAN can give a metal moments that are too large, or that the real one lacks, and can choose the wrong order."], "caution": "Some of these results are doubtful; see the notes after them.", "values": {"replaces": "Ba", "heat_of_solution_from_its_element_eV": -5.1, "chemical_potential_of_the_replaced_atom_for_that_heat_from_its_element_eV": -5.24, "heat_of_solution_at_saturation_eV": 0.29, "change_of_volume_Å3_per_solute_atom": -2.0}, "structure": {"cell": {"a": 9.455}, "sites": [["Ba", "8c", 0.1893, 0.1893, 0.1893], ["Ir", "12e", 0.3435, 0.5, 0], ["O", "12d", 0.3594, 0, 0], ["O", "24f", 0.0154, 0.3433, 0.7053]], "relaxed_in": "r²SCAN", "starting_structure": "a calculated one from the Materials Project"}, "ground_state": {"method": "r²SCAN", "program": "dft", "energy_above_hull_meV_per_atom": 0, "magnetic_order": "antiferromagnetic"}, "notes_on_the_results": {"notes": ["Those differ slightly, which adds to the error of any difference between the runs, and can by itself fail a check.", "One atom of Sr took the place of one of Ba or Ir or O in an antiferromagnetic supercell of 56 atoms that repeats every 8.2 Å, and the atoms were relaxed in the fixed cell. Each of 16 unlike sites was calculated.", "Its heat of solution on Ba is −5.10 eV, counted from fcc Sr (space group Fm-3m, ferromagnetic in r²SCAN, unlike the real metal; the moments lower that metal by about 8 meV per Sr atom), so dissolving it gives off heat. That is for the growth of the host that favours the solute most, with a chemical potential, counted from the element at 0 K, of −5.24 eV for Ba, in equilibrium with O₂ gas at 1000 K and 1 bar and solid IrO₂ from the Materials Project. The heat would be −5.09 eV on Ba, −2.79 eV on Ir, −2.71 eV on Ir, −2.68 eV on Ir, −2.65 eV on Ir, −1.43 eV on O1, −1.41 eV on O2, −1.41 eV on O2, −1.39 eV on O1, −1.37 eV on O1, −1.35 eV on O2, −1.30 eV on O2, −1.27 eV on O1, −1.14 eV on O2 and −0.98 eV on O2, in the growth that favours each. So those differences needn't be site preferences. The Sr prefers the site of Ba to that of Ir by 2.35 eV where the host is grown poorest in Ba, the site of Ba to that of Ir by 2.23 eV where it is poorest in Ir, and the site of Ba to that of Ir by 2.41 eV where it is poorest in O. At saturation the heat on Ba is 0.29 eV, with chemical potentials, counted from the elements at 0 K, of −5.39 eV for Sr and −5.24 eV for Ba, in equilibrium with O₂ gas at 1000 K and 1 bar, solid IrO₂ from the Materials Project and solid Ba₂SrIrO₆ from our own calculations. That heat depends on how stable solid Ba₂SrIrO₆ really is, for which only a predicted structure was used. The higher the heat at saturation, the less dissolves.", "With the Sr on Ba, relaxing moves the nearest atoms: 9 O by 0.03 Å inwards on average. The Sr ends 0.28 Å off the site, and as nearest neighbours has 9 O at 2.53 to 3.14 Å. By the cell's stress and the host's bulk modulus, each atom of Sr would shrink the crystal by 2.0 Å³, or 13% of a mean atom's volume. The Sr itself has next to no moment. The cell has a net moment of 0.25 μB.", "On Ba the Sr would change the volume by −2.1 Å³, and has 9 O at 2.52 to 3.14 Å. On Ir it would change the volume by +9.6 Å³, and has 6 O at 2.32 to 2.43 Å. On Ir it would change the volume by +9.7 Å³, and has 6 O at 2.32 to 2.44 Å. On Ir it would change the volume by +9.9 Å³, and has 6 O at 2.30 to 2.43 Å.", "With the Sr on O1 or O2, a check fails. It changes the moments of atoms over 5.0 Å away by up to 0.5 μB, so the supercell has left the crystal's magnetic state. With the Sr on O2, a check fails. It changes the moments of atoms over 5.0 Å away by up to 0.4 μB, so the supercell has left the crystal's magnetic state. With the Sr on O1 or O2 or O2, a check fails. It changes the moments of atoms over 5.0 Å away by up to 0.8 μB, so the supercell has left the crystal's magnetic state. With the Sr on O2, a check fails. Of the 27 atoms over 5.0 Å away, it moves 1 by more than the 0.5 Å that is allowed. The largest such move is Ba's 0.73 Å, so the supercell may be too small for it, or the crystal unstable. It changes the moments of atoms over 5.0 Å away by up to 0.3 μB, so the supercell has left the crystal's magnetic state. With the Sr on O1, a check fails. It changes the moments of atoms over 5.1 Å away by up to 0.8 μB, so the supercell has left the crystal's magnetic state. That bears only on a much dearer site's figure.", "No site between the atoms was calculated. Each cell was relaxed again after the Sr had been pushed 0.3 Å off its place, so that no symmetry could hold it. That lowered the cell's energy by 1.39 eV for the lone Sr on O1 and 0.77 eV for the lone Sr on O1, and the results above are for those forms. A lower form may still have been missed. Zero-point motion and the entropy of vibrations are left out.", "The remaining notes are on the crystal's structure and ground state.", "In its magnetic order, a distortion shifts atoms by up to 0.02 Å, which is averaged out in the structure that is given.", "Spin–orbit coupling takes the ground state's density of states at the Fermi level from 0.33 to 0.49 per eV per atom.", "Spin–orbit coupling takes the ground state's largest spin moment from 0.42 to 0.13 μB."]}, "run_times": {"this_property": ["Choice of a supercell: 1 s on 16 vCPUs (AMD EPYC).", "r²SCAN single point, 21 runs (56 atoms, 180 k-points, spin-polarised): 3.0 to 17 min each on 16 vCPUs (AMD EPYC), summing to 3.4 h.", "r²SCAN relaxation in a fixed cell, 48 runs (56 atoms, 18 k-points, spin-polarised): from 59 s (5 steps) to 14 min (32 steps) on 16 vCPUs (AMD EPYC), summing to 2.7 h.", "r²SCAN relaxation in a fixed cell, with its SCF unconverged, 2 runs (56 atoms, 18 k-points, spin-polarised): 57 min (11 steps) and 76 min (19 steps) on 16 vCPUs (AMD EPYC).", "r²SCAN relaxation in a fixed cell, 2 runs (56 atoms, 18 k-points, spin-polarised): 2.3 h (23 steps) and 3.7 h (26 steps) on 32 vCPUs (AMD EPYC).", "Together these used 326 vCPU-hours.", "Its runs, timed or not, include those on the perfect crystal, but not any shared ones behind its elements' energies and its competing phases."]}}